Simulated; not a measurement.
{"formula": "ZnS", "space_group": "P3m1", "property": "refractive index and optical absorption", "method": {"name": "r²SCAN by independent particles, moved to HSE06's gap, without excitons, local fields, phonons or spin–orbit coupling", "program": "dft", "known_error": "In our tests on 54 crystals with direct gaps over 1.2 eV, it missed the refractive index measured below the gap by 3% on average, while Abbe numbers were about a quarter too high, and absorption near the edge was often only half the measured."}, "notes": ["The onsets share the error of HSE06's gap. In our tests on 150 semiconductors to which it gave 1 to 4 eV, HSE06 missed the measured gap by 0.3 eV on average, and was up to about 1 eV too narrow in ionic ones.", "The remaining notes are on the crystal's structure and ground state.", "The gap in r²SCAN is typically 20 to 30% too narrow, by our tests."], "values": {"refractive_index_at_long_wavelengths": 2.28, "electronic_permittivity": 5.21, "refractive_index_at_589_nm": 2.37, "birefringence_at_long_wavelengths": 0.005, "birefringence_at_589_nm": 0.006, "abbe_number": 20, "onset_of_direct_absorption_at_1_per_μm_eV": 3.42, "onset_above_band_gap_eV": 0.03, "onset_of_direct_absorption_at_10_per_μm_eV": 4.62, "direct_absorption_at_589_nm_per_μm": 0, "efficiency_of_an_ideal_solar_cell_0.5_μm_thick_by_direct_absorption_percent": 1.6}, "measured": ["Measured on ZnS (phase not stated): electronic permittivity 5.2.", "Measured on ZnS (phase not stated): electronic permittivity 5.14 (298 K).", "Measured on ZnS (phase not stated): electronic permittivity 5.13.", "Measured on ZnS (phase not stated): refractive index 2.3 (approximate).", "Measured on ZnS (phase not stated): refractive index 2.4 (approximate).", "Measured on ZnS (phase not stated): refractive index 2.37 (bulk value).", "Measured on ZnS (wurtzite, P63mc): size of the birefringence 0.02.", "Measured on ZnS (wurtzite, P63mc): size of the birefringence 0.004 (single crystal, at 1400 nm)."], "structure": {"cell": {"a": 3.81, "c": 62.287}, "sites": [["Zn", "1a", 0, 0, 0], ["Zn", "1a", 0, 0, 0.1001], ["Zn", "1a", 0, 0, 0.2001], ["Zn", "1a", 0, 0, 0.3002], ["Zn", "1a", 0, 0, 0.45], ["Zn", "1a", 0, 0, 0.5501], ["Zn", "1a", 0, 0, 0.6502], ["Zn", "1a", 0, 0, 0.8], ["Zn", "1b", "1/3", "2/3", 0.05], ["Zn", "1b", "1/3", "2/3", 0.2501], ["Zn", "1b", "1/3", "2/3", 0.4001], ["Zn", "1b", "1/3", "2/3", 0.6001], ["Zn", "1b", "1/3", "2/3", 0.7501], ["Zn", "1b", "1/3", "2/3", 0.9], ["Zn", "1c", "2/3", "1/3", 0.1501], ["Zn", "1c", "2/3", "1/3", 0.3501], ["Zn", "1c", "2/3", "1/3", 0.5001], ["Zn", "1c", "2/3", "1/3", 0.7001], ["Zn", "1c", "2/3", "1/3", 0.85], ["Zn", "1c", "2/3", "1/3", 0.9501], ["S", "1a", 0, 0, 0.0626], ["S", "1a", 0, 0, 0.1627], ["S", "1a", 0, 0, 0.2627], ["S", "1a", 0, 0, 0.4126], ["S", "1a", 0, 0, 0.5126], ["S", "1a", 0, 0, 0.6127], ["S", "1a", 0, 0, 0.7626], ["S", "1a", 0, 0, 0.9625], ["S", "1b", "1/3", "2/3", 0.0125], ["S", "1b", "1/3", "2/3", 0.2126], ["S", "1b", "1/3", "2/3", 0.3626], ["S", "1b", "1/3", "2/3", 0.5626], ["S", "1b", "1/3", "2/3", 0.7126], ["S", "1b", "1/3", "2/3", 0.8625], ["S", "1c", "2/3", "1/3", 0.1126], ["S", "1c", "2/3", "1/3", 0.3127], ["S", "1c", "2/3", "1/3", 0.4625], ["S", "1c", "2/3", "1/3", 0.6626], ["S", "1c", "2/3", "1/3", 0.8125], ["S", "1c", "2/3", "1/3", 0.9126]], "relaxed_in": "r²SCAN", "starting_structure": "a calculated one from the Materials Project"}, "ground_state": {"method": "r²SCAN", "program": "dft", "energy_above_hull_meV_per_atom": 0, "magnetic_order": "none"}, "notes_on_the_results": {"notes": ["Every transition is moved up by 0.67 eV, which makes the least direct gap 3.39 eV, as in HSE06. That is also its band gap.", "The transition across r²SCAN's least direct gap, at Γ, is allowed: its Kane energy 2|p|²/m is 11.10 eV, as a mean over polarisations (11 across c and 12 along c). That is summed over the 7 transitions within about 0.03 eV of the lowest.", "The polarisations' onsets lie close together: their spread, from where one reaches 1 per μm to where all do, is 0.02 eV.", "Up to 10 eV, the mean ε₂, smoothed by 0.1 eV, has peaks of 14 at 7.1 eV and 8.9 at 8.8 eV."]}, "run_times": {"this_property": ["HSE06 single point with band energies (40 atoms, 36 k-points, bands at 1 k-point): 52 s on 32 vCPUs (AMD EPYC).", "r²SCAN single point with independent-particle optics (40 atoms, 64 k-points, 331 bands, k·p interpolation between the k-points): 57 s on 16 vCPUs (AMD EPYC).", "r²SCAN single point with independent-particle optics (40 atoms, 64 k-points, 1 k-point for the optics, 71 empty bands): 41 s on 16 vCPUs (AMD EPYC).", "Together these used 54 vCPU-minutes."]}}